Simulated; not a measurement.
{"formula": "Ti4C3N", "space_group": "R-3m", "property": "surface energy and work function", "of": {"face": "(0 1 -1 2)", "termination": "half a plane of CN, with 2 Ti at 0.65 Å beneath it as cut"}, "method": {"name": "r²SCAN on a slab", "program": "dft", "known_error": "In our r²SCAN tests, work functions were 0.2 eV too low on average and up to 0.7 (37 faces of 16 crystals), and five elements' mean surface energies within 21% of measurement; compounds' are untested."}, "notes": ["The surface stress is rough: in our test on one face of a metal, it went from 0.8 to 1.9 N/m with the mesh and the thickness.", "The cut leaves half of one plane on each side, and a face that ends in a whole plane can have very different values.", "The cut breaks 45.6 Ti–Ti (3.02 to 3.08 Å), 22.8 Ti–C (2.12 to 2.18 Å) and 9.8 Ti–N (2.17 Å) bonds per nm², for the two new faces together.", "The slab is bare and stoichiometric. A learned potential (PET-OMat) chose its cut and starting positions, from which r²SCAN relaxed it. A reconstruction may have been missed, and no other thickness was tried."], "values": {"surface_energy_J_per_m2": 3.08, "work_function_eV": 4.4, "tensile_surface_stress_averaged_over_directions_N_per_m": -0.7, "outer_atoms_move_out_from_slab_middle_A": {"N": -0.19, "C": -0.08}}, "structure": {"cell": {"a": 3.044, "c": 29.805}, "sites": [["Ti", "6c", 0, 0, 0.1241], ["Ti", "6c", 0, 0, 0.3746], ["C", "3a", 0, 0, 0], ["C", "6c", 0, 0, 0.2487], ["N", "3b", 0, 0, 0.5]], "relaxed_in": "r²SCAN", "starting_structure": "a calculated one from the Materials Project", "slab": {"atoms": 64, "thickness_A": 10.4, "surface_cell": {"a": 6.09, "b": 10.09, "gamma": 90.0}}}, "ground_state": {"method": "r²SCAN", "program": "dft", "energy_above_hull_meV_per_atom": 6, "magnetic_order": "none"}, "notes_on_the_results": {"notes": ["Another cut of this face gives 3.21 J/m²."]}, "run_times": {"this_property": ["The learned potential PET-OMat, first guess at the structure, which DFT may not use (8 atoms): 15 s on 4 vCPUs (Intel Xeon).", "The learned potential PET-OMat, screening and relaxations of candidate slabs, 3 runs (at most 112 atoms): from 27 s (1 face) to 2.4 min (13 faces) on 16 vCPUs, summing to 3.3 min.", "r²SCAN relaxation in a fixed cell (40 atoms, 36 k-points, cell with vacuum, 5 steps): 4 s on one H100 GPU.", "r²SCAN relaxation in a fixed cell, 3 runs (cell with vacuum, 5 steps): from 32 s (32 atoms, 84 k-points) to 85 s (64 atoms, 24 k-points) on 16 vCPUs (AMD EPYC), summing to 3.0 min.", "r²SCAN single point, 7 runs: from 28 s (40 atoms, 90 k-points, cell with vacuum) to 94 s (64 atoms, 54 k-points, cell with vacuum) on 16 vCPUs, summing to 5.9 min.", "Together these used 3.3 vCPU-hours and 4 s of an H100.", "These runs were for 4 cuts of its faces together."]}}